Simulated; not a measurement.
{"formula": "CeYGeCl2", "space_group": "P3m1", "property": "electric field gradients and quadrupole couplings", "method": {"name": "r²SCAN+rVV10", "program": "dft", "known_error": "In our tests on 74 crystals, none a known magnet or with a U, 83 quadrupole couplings lay typically 10% from the measured ones, but small ones can be far off, and in four salts with nearly degenerate d orbitals Fe's Mössbauer splittings were mostly 1.6 to 3 times too large."}, "notes": ["The gradients are for atoms at rest. Vzz is the tensor's principal value of largest size. A coupling is the size of eQVzz/h, for the isotope's tabulated quadrupole moment Q (Stone, IAEA, INDC(NDS)-0833, 2021). A site's number counts its element's sites in the structure's order.", "Spin–orbit coupling is left out, which can move the gradients at and beside Ce. In our tests it moved some heavy elements' by next to nothing, and Bi's in Bi₂Se₃ by over half.", "The gradients are those of the magnetic state, whose order, uneven filling of the orbitals or slight distortion can give a site a gradient or an asymmetry that the structure's symmetry forbids. Where it makes a site's atoms differ, the largest is given. An NQR line leaves out the hyperfine field of that order, which would split it.", "The remaining notes are on the crystal's structure and ground state.", "r²SCAN leaves the 4f electron of trivalent Ce at the Fermi level, which can make an insulator a metal. A partly filled 4f shell has several states in r²SCAN, and a calculation can end in one that is up to 0.1 eV per atom above the lowest.", "Beside the open 4f shell of trivalent Ce, Eu or Yb, the gap in r²SCAN+rVV10 usually opens at the 4f levels, and was 4 to 8 times too narrow in our tests on five oxides.", "r²SCAN+rVV10 can choose the wrong magnetic order, or give one to a crystal that really has none."], "caution": "The crystal's structure or ground state is in some doubt; see the notes after the results.", "values": {"sites": {"Ce": {"Vzz_1e21_V_per_m2": null}, "Y": {"Vzz_1e21_V_per_m2": 2.44, "asymmetry": 0.0}, "Ge": {"Vzz_1e21_V_per_m2": -0.82, "asymmetry": 0.04, "isotope": "73Ge", "quadrupole_coupling_size_MHz": 3.87, "highest_NQR_line_MHz": 0.646}, "Cl1": {"Vzz_1e21_V_per_m2": -3.0, "asymmetry": 0.0, "Vzz_axis": "along c", "isotope": "35Cl", "quadrupole_coupling_size_MHz": 5.92, "highest_NQR_line_MHz": 2.96}, "Cl2": {"Vzz_1e21_V_per_m2": -0.98, "asymmetry": 0.0, "Vzz_axis": "along c", "isotope": "35Cl", "quadrupole_coupling_size_MHz": 1.94, "highest_NQR_line_MHz": 0.968}}}, "structure": {"cell": {"a": 4.193, "c": 9.079}, "sites": [["Ce", "1a", 0, 0, 0], ["Y", "1b", "1/3", "2/3", 0.3641], ["Ge", "1c", "2/3", "1/3", 0.1882], ["Cl", "1a", 0, 0, 0.5267], ["Cl", "1b", "1/3", "2/3", 0.823]], "relaxed_in": "r²SCAN+rVV10", "starting_structure": "a calculated one from the Open Quantum Materials Database"}, "ground_state": {"method": "r²SCAN+rVV10", "program": "dft", "energy_above_hull_meV_per_atom": 18, "magnetic_order": "antiferromagnetic", "kind_of_order_is_decided_in_this_method": false}, "notes_on_the_results": {"notes": ["In 10²¹ V/m², Vzz comes out as +3.26 (asymmetry 0.03) at Ce. That isn't given as a value, since the f shell may be partly filled, and this calculation can't be relied on for which of its orbitals are filled.", "By Löwdin's projections, Cl1's p orbital along the axis of Vzz holds 1.84 electrons, and the two across it 1.81 each on average; Cl2's p orbital along the axis of Vzz holds 1.82 electrons, and the two across it 1.80 each on average. These counts move charge from anions to cations, so they compare only between sites with like neighbours, and to about 0.03 electron. In our tests an imbalance of under 0.2 electron followed the gradient poorly.", "The remaining notes are on the crystal's structure and ground state.", "The magnetic order is undecided, since the lowest states are too close to rank with confidence."]}, "run_times": {"this_property": ["r²SCAN+rVV10 single point with electric field gradients (20 atoms, 216 k-points, spin-polarised): 9.9 min on 16 vCPUs (Intel Xeon).", "r²SCAN+rVV10 single point (20 atoms, 216 k-points, spin-polarised): 8.2 min on 16 vCPUs (Intel Xeon).", "Together these used 4.8 vCPU-hours."]}}